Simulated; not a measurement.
{"formula": "C9H10N4S2", "space_group": "P-1", "property": "relaxed structure and formation energy", "method": {"name": "r²SCAN+rVV10", "program": "dft", "known_error": "On molecular and organic crystals with hydrogen in our tests, none with a Hubbard U, it put 14 formation energies 0.1 eV per atom below their measured enthalpies, and made volumes 5% too small, on average. Its competing phases and elements may have used any of our builds. Put on one zero, their energies agreed within 0.13 meV per atom in nine of ten, but about one magnetic run in fifty ended in another state."}, "notes": ["The hull is built from a list of measured and predicted phases of these elements, in the same method. Most of those were relaxed by a learned potential and then loosely by DFT, which in a few left the potential's cell as it was.", "The formation energy leaves out zero-point energy, which matters with so much hydrogen, and in our tests those of compounds rich in N–H bonds lay 0.06 to 0.19 eV per atom below their measured enthalpies.", "The cohesive energy is relative to free atoms, and not to free molecules.", "An organic compound can lie far above the hull and still keep, since its bonds change only over high barriers.", "The groups are judged by their atoms' distances, and leave out bonds to metals.", "A label such as C1 counts that element's sites, in the structure's order.", "The formation energy is relative to graphite, H₂ molecules, N₂ molecules and orthorhombic S₈.", "Our list of phases has no other structure of this formula, so none was compared.", "In a crystal of molecules, the gap in r²SCAN+rVV10 was typically 35 to 45% narrower than by G₀W₀ in our tests."], "structure": {"cell": {"a": 6.81, "b": 9.19, "c": 9.471, "alpha": 68.49, "beta": 72.32, "gamma": 73.67}, "sites": [["C", "2i", 0.0264, 0.176, 0.4811], ["C", "2i", 0.0875, 0.7186, 0.4414], ["C", "2i", 0.1881, 0.3624, 0.0768], ["C", "2i", 0.205, 0.0777, 0.0789], ["C", "2i", 0.2578, 0.2393, 0.0133], ["C", "2i", 0.2644, 0.1551, 0.607], ["C", "2i", 0.2729, 0.6456, 0.9447], ["C", "2i", 0.3871, 0.7151, 0.8038], ["C", "2i", 0.3945, 0.4344, 0.8433], ["H", "2i", 0.0308, 0.856, 0.5962], ["H", "2i", 0.0883, 0.3717, 0.1871], ["H", "2i", 0.0948, 0.063, 0.1918], ["H", "2i", 0.1328, 0.0578, 0.0004], ["H", "2i", 0.1859, 0.6993, 0.035], ["H", "2i", 0.2437, 0.6504, 0.4458], ["H", "2i", 0.3441, -0.0162, 0.0932], ["H", "2i", 0.4147, 0.8356, 0.7585], ["H", "2i", 0.4626, 0.1632, 0.7251], ["H", "2i", 0.4306, 0.958, 0.4016], ["N", "2i", 0.2241, 0.1044, 0.5072], ["N", "2i", 0.2768, 0.4875, 0.9667], ["N", "2i", 0.3879, 0.2851, 0.8668], ["N", "2i", 0.4437, 0.1064, 0.6566], ["S", "2i", 0.0573, 0.2968, 0.6726], ["S", "2i", 0.5057, 0.5845, 0.6939]], "relaxed_in": "r²SCAN+rVV10", "before_relaxation": {"source": "a measured one from the Crystallography Open Database", "space_group": "P-1", "cell": {"a": 6.919, "b": 9.186, "c": 9.695, "alpha": 69.52, "beta": 71.48, "gamma": 74.28}, "sites": [["C", "2i", 0.0322, 0.1777, 0.4832], ["C", "2i", 0.0789, 0.7182, 0.4401], ["C", "2i", 0.1898, 0.3629, 0.0801], ["C", "2i", 0.2049, 0.0774, 0.0846], ["C", "2i", 0.2538, 0.2405, 0.0171], ["C", "2i", 0.2648, 0.1588, 0.604], ["C", "2i", 0.2735, 0.6461, 0.9476], ["C", "2i", 0.3813, 0.7132, 0.8087], ["C", "2i", 0.3831, 0.4344, 0.8473], ["H", "2i", 0.0206, 0.8462, 0.5841], ["H", "2i", 0.1051, 0.3621, 0.179], ["H", "2i", 0.1098, 0.0684, 0.1855], ["H", "2i", 0.1397, 0.0565, 0.019], ["H", "2i", 0.2045, 0.6999, 0.0225], ["H", "2i", 0.2148, 0.6621, 0.4457], ["H", "2i", 0.333, 0.0004, 0.0937], ["H", "2i", 0.397, 0.8207, 0.7737], ["H", "2i", 0.4552, 0.1527, 0.7168], ["H", "2i", 0.4585, 0.9574, 0.3837], ["N", "2i", 0.2284, 0.1063, 0.5067], ["N", "2i", 0.2742, 0.4877, 0.9698], ["N", "2i", 0.3765, 0.2853, 0.8704], ["N", "2i", 0.4408, 0.1127, 0.6511], ["S", "2i", 0.0621, 0.2988, 0.6708], ["S", "2i", 0.4904, 0.5833, 0.698]]}}, "values": {"formation_energy_eV_per_atom": 0.001, "energy_above_hull_meV_per_atom": 216, "cohesive_energy_eV_per_atom": 4.72, "band_gap_eV": 3.37, "gap_is_direct": false, "least_direct_gap_eV": 3.4, "density_g_per_cm3": 1.54, "volume_Å3_per_atom": 10.31, "magnetic_order": "none", "covalent_groups_of_non_metals_per_formula_unit": {"C3H4N2S": 1, "C6H6N2S": 1}, "dimensions_of_bonding": 0, "is_polar": false, "nearest_neighbours_Å": {"H–N": 1.02, "C–H": 1.08, "C–N": 1.32, "C–C": 1.35, "C–S": 1.73}, "neighbours": {"C1, C3 and C7": "1 H at 1.08 Å, 1 C at 1.35 to 1.38 Å and 1 N at 1.38 Å (C–C–N 105 to 117°)", "C2 and C8": "1 H at 1.08 Å, 1 C at 1.35 Å and 1 S at 1.73 to 1.74 Å (C–C–S 110 to 113°)", "C4": "3 H (2 at 1.09 and 1 at 1.10 Å) and 1 C at 1.49 Å", "C5": "2 C at 1.38 and 1.49 Å and 1 N at 1.39 Å", "C6 and C9": "2 N at 1.32 to 1.37 Å (112 to 125° apart) and 1 S at 1.73 to 1.76 Å", "H1, H2, H3, H4, H5, H6, H7 and H8": "1 C at 1.08 to 1.10 Å", "H9 and H10": "1 N at 1.02 to 1.03 Å, facing 1 N at 1.92 to 1.96 Å (N–H···N 159 to 170°)", "N1 and N3": "2 C at 1.32 to 1.39 Å (105 to 111° apart)", "N2": "3 C (1 at 1.37 and 2 at 1.38 Å)", "N4": "2 H at 1.02 and 1.03 Å (122° apart) and 1 C at 1.34 Å", "S1 and S2": "2 C at 1.73 to 1.76 Å (89 to 90° apart)"}, "lowest_mixture_of_other_formulas": [{"formula": "(NH4)2S", "space_group": "Fm-3m", "share_of_atoms": 0.33, "formation_energy_eV_per_atom": -0.377, "structure_is_from": "OQMD"}, {"formula": "C", "share_of_atoms": 0.32}, {"formula": "C3H6N6", "space_group": "P2_1/c", "share_of_atoms": 0.2, "formation_energy_eV_per_atom": -0.23}, {"formula": "(NH4)2S5", "space_group": "P2_1/c", "share_of_atoms": 0.15, "formation_energy_eV_per_atom": -0.3, "structure_is_from": "the Materials Project"}], "energy_above_that_mixture_meV_per_atom": 216}, "measured": ["Measured at 120 K: a = 6.919 Å, b = 9.186 Å, c = 9.695 Å, α = 69.52°, β = 71.48° and γ = 74.28° (Lynch and McClenaghan, Acta Crystallographica C, 2004; COD 2014237). The relaxed volume is 4.2% smaller. In the measured cell, the relaxed fractional coordinates put every atom but H within 0.11 Å of its measured place, and every H within 0.22 Å. A measured place of H is often rough, above all where it was found with X-rays, which hardly see H and put it too near the atom that it is bonded to."], "notes_on_the_results": {"notes": ["DFT reaches this structure both by itself and after a learned potential has taken the relaxation's first steps. No distortion of lower symmetry was looked for, except any that an order of spins or orbitals brings, so the crystal may be unstable against one.", "The strongest bonds, judged by their lengths, form separate C₆H₆N₂S and C₃H₄N₂S groups, and the shortest contact between those is H–N at 1.92 Å. Between atoms other than H it is N–N at 2.90 Å.", "No moments survive from a start with parallel spins.", "The band gap is indirect, from the zone-boundary point k = (0, 0.5, 0.5) to a point near k = (0.13, 0.39, 0.65). At their nearest, the two edges' k-points lie 0.20 Å⁻¹ apart. The least direct gap lies at a point near k = (−0.03, 0.55, 0.41). Here k is in the reciprocal axes of the conventional cell."]}, "run_times": {"relaxation_and_ground_state": ["The learned potential PET-MAD, first guess at the structure, which DFT may not use (50 atoms): 41 s on 4 vCPUs (AMD EPYC).", "r²SCAN+rVV10 single point, 2 runs (50 atoms, 24 k-points, spin-polarised): 12 to 16 s each on 16 vCPUs (AMD EPYC).", "r²SCAN+rVV10 relaxation, 5 runs (50 atoms): from 12 s (24 k-points, 2 steps) to 41 s (24 k-points, 15 steps) on 16 vCPUs (AMD EPYC), summing to 1.8 min.", "r²SCAN+rVV10 single point with band energies, 3 runs (50 atoms, 24 k-points): from 12 s (bands at 30 k-points) to 22 s (bands at 93 k-points) on 16 vCPUs (AMD EPYC), summing to 53 s.", "Together these used 52 vCPU-minutes."]}}